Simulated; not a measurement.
{"formula": "Rb3Ac3ThSe8", "space_group": "R-3m", "property": "orbital make-up of the electronic states", "method": {"name": "r²SCAN+rVV10, with Löwdin's projections of the states", "program": "our DFT code", "known_error": "In our tests on 61 crystals, our DFT code and VASP agreed within 0.05 eV on a centre and 1 point on a share nine times in ten, but another choice of orbitals often changes a share by 10 to 60% of itself, and typically moves a centre by 0.1 eV, or by 0.3 for an early metal's d and 0.7 for a metal's p."}, "notes": ["Our DFT code projects the states on free atoms' orbitals, made orthogonal by Löwdin's method, and our own script averages over energy, so counts and shares are approximate.", "A shell's centre is the mean energy of the middle 80% of its filled states, over all its element's atoms, and its marks are the means around their 10% and 90% points. Its count includes its share of the bonds, so a formally empty shell has one too.", "Energies are from the valence-band top, and states are counted down to −12 eV, or −17 for Rb 4p, Ac 6d, Th 6d and Se 4p. A shell may have gaps between its marks, so its centre is a mean and needn't be a level. Weight in a distant band can pull a mark far out, and the centre too.", "The shares of the highest filled and the lowest empty state are means over any states that are degenerate with them. Those within 0.3 eV can differ, since a flatter band nearby can outweigh that state.", "In reality the 5f states of Th are much changed by spin–orbit coupling and by correlation, which are left out, so their figures are only a rough guide.", "The rest of the states lies in shells that aren't named, such as most elements' outer s, or in no orbital, as between the atoms. Most metals' empty p shells aren't projected on, so their neighbours' counts and shares take in part of that weight.", "The d shells of Ac and Th are wide enough to take in part of the neighbours' states, so their weight in the filled states can be too high.", "The f shell of Ac is empty in the free atom, so its count is mixed in from other states, and its weight in the filled states depends much on the projection.", "The f shell of Th is empty in the free atom, so its count is mixed in from other states, and its weight in the filled states depends much on the projection.", "r²SCAN puts the empty f levels of Th too low, so their share of the lowest empty states can be too high.", "These states are calculated without spin–orbit coupling, which would split Rb 4p, Se 4p, Th 5f and Th 6d.", "The remaining notes are on the crystal's structure and ground state.", "The gap in r²SCAN+rVV10 is typically 20 to 30% too narrow, by our tests.", "With spin–orbit coupling a gap in r²SCAN+rVV10 is usually too narrow, so it needn't be nearer the real one than the gap without."], "structure": {"cell": {"a": 9.035, "c": 23.917}, "sites": [["Rb", "9d", 0.5, 0, 0.5], ["Ac", "9e", 0.5, 0, 0], ["Th", "3a", 0, 0, 0], ["Se", "6c", 0, 0, 0.263], ["Se", "18h", 0.1575, 0.8425, 0.0667]], "relaxed_in": "r²SCAN+rVV10", "starting_structure": "a calculated one from the Alexandria database"}, "values": {"filled_shells": {"Rb 4p": {"electrons_per_atom": 6.0, "centre_eV": -9.86, "lower_mark_eV": -10.2, "upper_mark_eV": -9.7}, "Ac 6d": {"electrons_per_atom": 1.7, "centre_eV": null, "lower_mark_eV": null, "upper_mark_eV": -0.6}, "Ac 5f": {"electrons_per_atom": 0.4, "centre_eV": -1.72, "lower_mark_eV": -10.6, "upper_mark_eV": -0.1}, "Th 6d": {"electrons_per_atom": 2.2, "centre_eV": null, "lower_mark_eV": null, "upper_mark_eV": -0.9}, "Th 5f": {"electrons_per_atom": 0.6, "centre_eV": -0.42, "lower_mark_eV": -3.0, "upper_mark_eV": -0.1}, "Se 4p": {"electrons_per_atom": 4.8, "centre_eV": -0.91, "lower_mark_eV": -1.9, "upper_mark_eV": -0.2}}, "shares_within_0.3_eV_of_the_valence_band_top_percent": {"Se 4p": 87, "Ac 5f": 4, "Th 5f": 3, "Ac 6d": 2, "the rest": 3}, "shares_within_0.3_eV_of_the_conduction_band_bottom_percent": {"Ac 6d": 50, "Th 6d": 22, "Se 4p": 10, "Th 5f": 3, "Ac 5f": 1, "the rest": 14}, "shares_of_the_highest_filled_state_percent": {"Se 4p": 91, "Ac 5f": 6, "Ac 6d": 1, "the rest": 3}, "shares_of_the_lowest_empty_state_percent": {"Ac 6d": 51, "Th 6d": 25, "Se 4p": 10, "the rest": 15}}, "ground_state": {"method": "r²SCAN+rVV10", "program": "our DFT code", "energy_above_hull_meV_per_atom": 43, "magnetic_order": "none"}, "notes_on_the_results": {"notes": ["Part of Ac 6d lies far down, among the s bands, which pull its lower mark down to −11.0 eV, and can pull its centre too, which comes out at −2.54 eV, so neither is given as a value.", "Part of Th 6d lies far down, among the s bands, which pull its lower mark down to −10.7 eV, and can pull its centre too, which comes out at −2.34 eV, so neither is given as a value.", "The highest energy at which Rb 4p holds most of the states is −9.58 eV, and the next band begins 7.15 eV above that."]}, "run_times": {"this_property": ["Our DFT code, r²SCAN+rVV10 single point with density of states (15 atoms, 4×4×4 k-mesh, 8×8×8 k-mesh for the density of states): 1.7 min on 16 vCPUs (Intel Xeon)."]}}